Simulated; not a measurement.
{"material": "amorphous SiO₂/largely crystalline HfO₂ with an oxide layer of 75% Ta and 25% Gd", "family": "dipole layers between amorphous silica and largely crystalline hafnia", "design": {"dopant": "Gd", "codopant": "Ta", "share": 75}, "added_cations_1e14_per_cm2": {"Gd": 1.81, "Ta": 5.44}, "method": "Learned potentials made this structure. NEP89 quenched the two films, and PET-MAD relaxed them, and then, with every mass set to 25 u, melted the middle of the stack at 5000 K, held it at 3200 K for 4.5 ps, cooled it to 1400 K in 9 ps and then to 100 K, and relaxed it. r²SCAN in VASP at 420 eV (PAW, Γ point, dipole correction) then relaxed it for up to 12 steps, towards 0.12 eV/Å. Atoms tagged 0 stayed where the potentials put them, and those tagged 2 moved as one body. A threshold shift is the vacuum step of a blank, which is the same stack with a layer of HfO₂, less this stack's. The learned potential is poor for open 4f shells, so it melted Y in place of Gd, and only the DFT relaxation tells the two apart. There Gd is trivalent, with its 4f electrons held in the core, so their levels are left out of the gap. Our DFT code has no PAW file of Eu, Gd or Yb with 4f in the core, so VASP calculated these cells. The undoped ones are our DFT code's.", "check_against_measurements": "This method missed its check: for six elements, differences between mean shifts were 0.32 V off, where 0.25 was allowed and predicting no change gives 0.44. That supports a large change's direction, and not its size. The other quantities are unchecked. Measured with Gd alone, in other stacks: about −0.35 V from a cap of unknown dose, though +0.11 V without the gate's silicon overlayer (Caraveo-Frescas et al., Applied Physics Letters, 2012).", "limits": "There is no silicon channel, gate metal or fixed charge, and the layer was put at the interface by hand. The potentials have no explicit long-range electrostatics. PET-MAD's energies favour large dipoles more than r²SCAN's do, so it probably exaggerates differences between layers. The slab's free faces can set its gap. The melt's height is fixed by an assumed volume for each oxide, which the added thickness mostly repeats.", "note": "This is one small glass. Its step scatters from glass to glass by 0.6 to 1.2 V, depending on the layer, so only the mean of many is a prediction. A state's shares are of its weight inside VASP's PAW spheres, and another division would give other shares.", "zero_of_the_shifts": "The blank only adds HfO₂ to HfO₂, which should shift nothing, yet its vacuum step lies 0.26 ± 0.05 V from that of the stack with no layer, for an unknown cause. So the zero of these shifts is unsure by about that much, and those from the blank were mostly more negative than the measured ones. This layer's mean shift is negative from the blank and positive from the stack with no layer, so the calculation doesn't show which way it moves a threshold.", "threshold_shift_of_all_cells_V": {"mean": -0.2, "standard_error": 0.069, "cells": 125, "mean_from_the_stack_with_no_layer": 0.067}, "r2SCAN": {"vacuum_step_hafnia_less_silica_eV": -1.314, "slab_gap_eV": 3.69, "highest_filled_state_shares": {"O": 0.95, "Si": 0.0, "Hf": 0.05, "Ta": 0.0, "Gd": 0.0}, "lowest_empty_state_shares": {"O": 0.18, "Si": 0.0, "Hf": 0.07, "Ta": 0.75, "Gd": 0.0}, "threshold_shift_V": 0.316, "largest_force_left_eV_per_angstrom": 0.474, "dopants": {"Gd": {"effective_coordination_number": 5.76, "oxygen_bond_angstrom": 2.286, "share_of_its_oxygens_on_Si": 0.08, "share_of_its_oxygens_on_Hf": 0.69}, "Ta": {"effective_coordination_number": 4.93, "oxygen_bond_angstrom": 1.937, "share_of_its_oxygens_on_Si": 0.12, "share_of_its_oxygens_on_Hf": 0.69}}, "Si_O_Si_bridges": 45, "oxygens_on_one_Si": 6, "O_O_bonds": 0}, "structure_from_the_learned_potentials": {"cell_angstrom": [10.5, 10.5, 30.0], "elements": "O O Si Si Si Si O Si O O O Si O O O O O O O O Si Si Si Si O O O O O O O Si O O O O O O Si O Si O O O Si Si Si Si O O Si Si Si O O O Si O O O O O O Si Si Si O O O O O O Hf O O O Hf O Hf O O Hf Hf O Hf O O O O Hf O Hf Hf O O O O O O O O O O O O O O O O Hf O O Hf Hf O Hf O O O O Hf Hf Hf O Hf Hf Hf Hf O O O O O O Hf O O O O Hf Hf O O Hf O Ta Gd O O Ta O O O Ta O O O O Gd O Ta O O O Ta O Ta O O O", "tags": "01000011111001110101001001000010001001101101101111101111101100010011000011211122222122212221112211222121211111121222211212121221121122211211212111111111111111111111111111", "positions_angstrom": [[1.488, 1.186, 7.175], [3.379, 1.422, 10.11], [5.208, 3.607, 6.519], [2.001, 6.512, 8.74], [0.108, 1.765, 7.87], [2.524, 10.424, 6.949], [0.024, 4.329, 11.373], [7.431, 2.297, 10.657], [3.462, 3.422, 11.871], [3.264, 0.866, 12.723], [7.561, 3.745, 13.817], [10.142, 4.735, 8.17], [2.964, 9.984, 8.468], [9.673, 9.427, 10.703], [4.841, 9.941, 10.654], [6.275, 1.567, 11.543], [0.076, 7.246, 5.376], [9.173, 8.042, 13.05], [6.92, 10.474, 6.388], [5.881, 10.28, 13.326], [5.449, 0.636, 6.722], [6.545, 5.991, 6.661], [4.144, 4.892, 11.821], [3.738, 6.014, 6.384], [5.057, 3.62, 8.136], [6.709, 3.61, 10.012], [7.717, 6.801, 5.905], [5.443, 2.107, 6.042], [2.614, 6.814, 5.552], [1.752, 9.341, 6.018], [2.405, 7.27, 10.116], [5.653, 4.68, 9.199], [9.348, 0.839, 7.361], [1.266, 7.563, 7.744], [7.248, 9.575, 11.232], [9.539, 5.99, 7.349], [3.376, 6.123, 7.969], [3.198, 8.707, 12.533], [9.258, 5.266, 10.862], [9.103, 8.836, 6.491], [2.959, 9.993, 13.534], [0.143, 2.011, 9.488], [10.342, 3.314, 7.389], [8.869, 2.511, 11.47], [7.019, 5.067, 13.139], [9.23, 7.217, 6.305], [2.841, 1.944, 11.565], [5.989, 10.467, 11.731], [4.63, 5.239, 10.295], [9.069, 4.581, 9.386], [10.434, 2.711, 10.972], [4.172, 0.146, 9.347], [2.454, 7.464, 11.745], [7.944, 5.334, 11.798], [9.649, 6.82, 10.646], [0.948, 7.844, 12.137], [9.94, 8.086, 11.628], [7.96, 9.428, 8.585], [1.214, 2.06, 11.73], [7.994, 1.089, 9.709], [6.523, 4.466, 6.093], [3.907, 4.44, 5.956], [3.986, 0.092, 6.202], [8.264, 10.01, 10.059], [1.427, 7.761, 6.127], [8.323, 10.082, 7.159], [7.214, 6.293, 14.204], [3.097, 6.062, 12.27], [5.176, 6.732, 6.194], [1.083, 5.178, 8.78], [6.45, 5.825, 8.312], [5.37, 0.556, 8.341], [7.48, 1.39, 20.514], [5.618, 5.423, 20.95], [7.476, 4.138, 22.802], [9.515, 7.884, 16.724], [3.43, 8.363, 16.31], [9.12, 2.682, 20.639], [7.476, 7.919, 24.181], [0.481, 6.672, 22.599], [3.976, 4.144, 22.811], [5.727, 5.254, 23.085], [3.974, 7.922, 24.187], [10.273, 5.606, 18.633], [5.726, 0.01, 23.093], [0.476, 4.143, 22.811], [9.226, 1.373, 24.574], [9.344, 7.966, 20.38], [2.225, 1.378, 24.581], [3.976, 2.674, 24.205], [5.726, 1.375, 24.571], [0.503, 6.677, 20.413], [7.484, 6.917, 20.393], [4.22, 6.538, 15.72], [2.226, 9.07, 24.618], [2.226, 3.822, 24.624], [3.674, 8.096, 18.336], [9.847, 5.663, 15.544], [9.222, 3.818, 24.623], [0.479, 9.397, 22.801], [3.968, 1.424, 22.618], [1.579, 1.765, 17.052], [2.225, 6.627, 24.564], [0.746, 7.843, 18.558], [7.475, 1.42, 22.616], [7.935, 0.133, 18.805], [3.624, 2.94, 19.218], [9.121, 3.042, 17.211], [7.299, 2.614, 18.781], [5.778, 4.151, 19.332], [2.202, 0.571, 20.891], [3.964, 6.673, 22.6], [8.62, 7.464, 14.811], [0.478, 7.92, 24.186], [5.728, 9.066, 24.613], [2.226, 0.016, 23.099], [7.476, 9.393, 22.795], [2.28, 8.113, 20.604], [7.608, 9.156, 15.167], [3.974, 9.397, 22.801], [2.203, 9.486, 19.099], [0.476, 2.673, 24.206], [4.141, 1.393, 20.515], [9.227, 6.623, 24.553], [9.349, 8.966, 18.535], [9.226, 5.254, 23.085], [2.226, 5.26, 23.09], [3.891, 6.808, 20.42], [5.798, 0.167, 20.874], [5.729, 3.82, 24.624], [3.485, 3.441, 16.48], [1.904, 5.07, 17.455], [5.724, 6.626, 24.552], [0.478, 1.425, 22.618], [7.476, 2.671, 24.202], [2.205, 5.554, 20.904], [9.354, 5.415, 20.955], [9.225, 9.063, 24.611], [5.903, 4.409, 17.195], [9.134, 4.04, 19.178], [9.228, 0.01, 23.094], [7.49, 5.242, 19.205], [7.474, 6.666, 22.597], [0.264, 1.365, 20.54], [0.35, 10.389, 19.173], [2.195, 3.243, 17.991], [5.749, 9.35, 18.661], [1.718, 7.288, 15.925], [3.903, 0.125, 19.01], [7.986, 1.408, 17.221], [9.6, 0.151, 16.829], [6.134, 0.665, 17.037], [4.238, 5.526, 18.772], [0.426, 6.481, 16.942], [7.548, 8.031, 18.663], [5.447, 4.971, 12.758], [1.52, 10.061, 14.328], [5.753, 2.676, 20.717], [9.198, 3.436, 15.021], [9.153, 0.24, 21.068], [6.115, 10.203, 15.272], [0.172, 1.869, 14.825], [2.014, 9.744, 16.979], [3.972, 9.819, 14.836], [4.256, 5.112, 16.873], [0.727, 3.002, 19.268], [0.768, 0.499, 15.888], [5.636, 7.888, 20.397], [7.685, 1.438, 15.38], [5.451, 8.86, 16.482]]}, "structure_after_r2SCAN": {"cell_angstrom": [10.5, 10.5, 30.0], "elements": "O O Si Si Si Si O Si O O O Si O O O O O O O O Si Si Si Si O O O O O O O Si O O O O O O Si O Si O O O Si Si Si Si O O Si Si Si O O O Si O O O O O O Si Si Si O O O O O O Hf O O O Hf O Hf O O Hf Hf O Hf O O O O Hf O Hf Hf O O O O O O O O O O O O O O O O Hf O O Hf Hf O Hf O O O O Hf Hf Hf O Hf Hf Hf Hf O O O O O O Hf O O O O Hf Hf O O Hf O Ta Gd O O Ta O O O Ta O O O O Gd O Ta O O O Ta O Ta O O O", "tags": "01000011111001110101001001000010001001101101101111101111101100010011000011211122222122212221112211222121211111121222211212121221121122211211212111111111111111111111111111", "positions_angstrom": [[1.488, 1.186, 7.175], [3.373, 1.398, 10.105], [5.208, 3.607, 6.519], [2.001, 6.512, 8.74], [0.108, 1.765, 7.87], [2.524, 10.424, 6.949], [-0.037, 4.309, 11.372], [7.4, 2.269, 10.684], [3.439, 3.346, 11.851], [3.187, 0.767, 12.672], [7.292, 3.505, 13.58], [10.142, 4.735, 8.17], [2.964, 9.984, 8.468], [9.696, 9.421, 10.67], [4.822, 9.854, 10.589], [6.235, 1.482, 11.507], [0.076, 7.246, 5.376], [9.084, 7.979, 12.953], [6.92, 10.474, 6.388], [5.705, 10.08, 13.186], [5.449, 0.636, 6.722], [6.545, 5.991, 6.661], [4.045, 4.836, 11.753], [3.738, 6.014, 6.384], [5.057, 3.62, 8.136], [6.685, 3.596, 10.046], [7.717, 6.801, 5.905], [5.443, 2.107, 6.042], [2.614, 6.814, 5.552], [1.752, 9.341, 6.018], [2.407, 7.28, 10.081], [5.653, 4.68, 9.199], [9.348, 0.839, 7.361], [1.266, 7.563, 7.744], [7.259, 9.532, 11.186], [9.539, 5.99, 7.349], [3.376, 6.123, 7.969], [3.209, 8.586, 12.408], [9.202, 5.247, 10.835], [9.103, 8.836, 6.491], [2.884, 9.849, 13.39], [0.124, 2.005, 9.488], [10.342, 3.314, 7.389], [8.854, 2.455, 11.51], [6.887, 4.932, 13.044], [9.23, 7.217, 6.305], [2.8, 1.888, 11.551], [5.962, 10.376, 11.647], [4.566, 5.205, 10.248], [9.048, 4.547, 9.364], [10.405, 2.688, 10.969], [4.172, 0.146, 9.347], [2.389, 7.376, 11.697], [7.895, 5.293, 11.779], [9.582, 6.796, 10.584], [0.893, 7.762, 12.091], [9.903, 8.054, 11.57], [7.96, 9.428, 8.585], [1.181, 2.042, 11.723], [7.999, 1.092, 9.714], [6.523, 4.466, 6.093], [3.907, 4.44, 5.956], [3.986, 0.092, 6.202], [8.287, 10.011, 10.046], [1.427, 7.761, 6.127], [8.323, 10.082, 7.159], [7.105, 6.072, 14.174], [2.929, 5.932, 12.194], [5.176, 6.732, 6.194], [1.083, 5.178, 8.78], [6.45, 5.825, 8.312], [5.37, 0.556, 8.341], [7.314, 0.936, 20.14], [5.439, 4.914, 20.565], [7.294, 3.63, 22.397], [9.388, 7.547, 16.491], [3.269, 7.979, 16.028], [8.951, 2.201, 20.279], [7.295, 7.411, 23.776], [0.299, 6.164, 22.195], [3.794, 3.636, 22.407], [5.545, 4.746, 22.68], [3.793, 7.414, 23.782], [10.114, 5.159, 18.294], [5.545, -0.498, 22.689], [0.294, 3.635, 22.406], [9.044, 0.865, 24.169], [9.183, 7.472, 20.066], [2.043, 0.87, 24.176], [3.794, 2.166, 23.8], [5.545, 0.867, 24.167], [0.345, 6.202, 20.051], [7.313, 6.414, 20.032], [4.053, 6.169, 15.398], [2.045, 8.562, 24.213], [2.044, 3.314, 24.22], [3.472, 7.634, 18.023], [9.717, 5.353, 15.222], [9.041, 3.31, 24.218], [0.297, 8.889, 22.397], [3.787, 0.917, 22.213], [1.464, 1.338, 16.812], [2.043, 6.12, 24.16], [0.592, 7.408, 18.272], [7.293, 0.912, 22.211], [7.772, -0.303, 18.465], [3.49, 2.498, 18.863], [9.017, 2.668, 16.894], [7.184, 2.215, 18.448], [5.617, 3.676, 18.943], [2.026, 0.091, 20.51], [3.782, 6.165, 22.196], [8.51, 7.262, 14.653], [0.296, 7.412, 23.781], [5.546, 8.558, 24.208], [2.045, -0.492, 22.694], [7.294, 8.885, 22.39], [2.114, 7.629, 20.275], [7.452, 8.893, 15.017], [3.793, 8.889, 22.397], [2.023, 9.036, 18.789], [0.294, 2.165, 23.801], [3.967, 0.933, 20.136], [9.046, 6.115, 24.148], [9.176, 8.546, 18.302], [9.044, 4.746, 22.68], [2.044, 4.752, 22.685], [3.71, 6.326, 20.037], [5.622, -0.299, 20.494], [5.548, 3.312, 24.219], [3.247, 3.04, 16.094], [1.764, 4.709, 17.131], [5.543, 6.118, 24.147], [0.296, 0.917, 22.214], [7.294, 2.163, 23.797], [2.033, 5.056, 20.497], [9.169, 4.926, 20.58], [9.043, 8.555, 24.206], [5.734, 3.909, 16.81], [8.972, 3.604, 18.854], [9.046, -0.498, 22.69], [7.316, 4.787, 18.827], [7.293, 6.158, 22.193], [0.089, 0.915, 20.172], [0.183, 9.954, 18.817], [2.038, 2.869, 17.69], [5.596, 8.902, 18.391], [1.568, 6.923, 15.598], [3.711, -0.325, 18.651], [7.882, 1.04, 16.891], [9.431, -0.219, 16.502], [5.97, 0.357, 16.807], [4.098, 5.064, 18.383], [0.302, 6.092, 16.639], [7.406, 7.57, 18.364], [5.32, 5.0, 12.692], [1.396, 9.784, 14.048], [5.589, 2.189, 20.314], [9.042, 3.132, 14.673], [8.984, -0.244, 20.676], [5.902, 9.885, 15.098], [0.028, 1.53, 14.564], [1.82, 9.309, 16.69], [3.811, 9.636, 14.735], [4.104, 4.678, 16.478], [0.571, 2.576, 18.963], [0.61, 0.144, 15.618], [5.455, 7.367, 20.052], [7.506, 1.17, 15.088], [5.268, 8.447, 16.222]]}, "run_times": ["melt and quench of 2 cells with the learned potential PET-MAD, 64 runs (170 atoms): 2,797 to 6,468 s each on 4 vCPUs (AMD EPYC, Intel Xeon).", "r²SCAN relaxation in VASP, 127 runs (170 atoms): 1,144 to 11,300 s each on 16 vCPUs (AMD EPYC, Intel Xeon).", "HSE06 single point in VASP, 4 runs (170 atoms): 1,618 to 2,633 s each on 16 vCPUs (AMD EPYC)."]}